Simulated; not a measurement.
{"formula": "Ag5Se2F2", "space_group": "C2/m", "property": "electric field gradients and quadrupole couplings", "method": {"name": "r²SCAN", "program": "dft", "known_error": "In our tests on 74 crystals, 83 quadrupole couplings of various elements lay typically 10% from the measured ones, and within 25% four times in five, though small ones can be far off."}, "notes": ["The gradients are for atoms at rest. Vzz is the tensor's principal value of largest size. A site's number counts its element's sites in the structure's order."], "caution": "Some of these results are doubtful; see the notes after them.", "values": {"sites": {"Ag1": {"Vzz_1e21_V_per_m2": -13.2, "asymmetry": 0.01, "Vzz_axis": "towards a neighbouring Se"}, "Ag2": {"Vzz_1e21_V_per_m2": 5.31, "asymmetry": 0.68, "Vzz_axis": "at 86° to its shortest bond (to F)"}, "Ag3": {"Vzz_1e21_V_per_m2": 4.74, "asymmetry": 0.47, "Vzz_axis": "at 79° to its shortest bond (to F)"}, "Se": {"Vzz_1e21_V_per_m2": 3.85, "asymmetry": 0.34}, "F": {"Vzz_1e21_V_per_m2": 2.1, "asymmetry": 0.4}}}, "structure": {"cell": {"a": 13.261, "b": 4.121, "c": 7.469, "beta": 116.35}, "sites": [["Ag", "2a", 0, 0, 0], ["Ag", "4i", 0.1237, 0, 0.4315], ["Ag", "4i", 0.3311, 0, 0.9848], ["Se", "4i", 0.0964, 0, 0.7758], ["F", "4i", 0.3135, 0, 0.6586]], "relaxed_in": "r²SCAN", "starting_structure": "a calculated one from the Alexandria database"}, "ground_state": {"method": "r²SCAN", "program": "dft", "energy_above_hull_meV_per_atom": 58, "magnetic_order": "none"}, "notes_on_the_results": {"notes": ["By Löwdin's projections, Ag1's d orbitals hold 9.84 electrons, and dxy + dx²−y² − (dxz + dyz)/2 − dz² is +0.11, with z along the axis of Vzz; Ag2's d orbitals hold 9.86 electrons, and dxy + dx²−y² − (dxz + dyz)/2 − dz² is +0.01, with z along the axis of Vzz; Ag3's d orbitals hold 9.84 electrons, and dxy + dx²−y² − (dxz + dyz)/2 − dz² is −0.02, with z along the axis of Vzz. These counts move charge from anions to cations, so they compare only between sites with like neighbours, and to about 0.03 electron. A positive imbalance makes Vzz more positive, but uneven p orbitals, which aren't counted, often outweigh it.", "At Se and F, a coarser mesh of k-points may change the gradient by up to a quarter, or by 0.04 × 10²¹ V/m² where it is small.", "The remaining notes are on the crystal's structure and ground state.", "Another structure of this formula, one from Alexandria in space group C2/m too but with its atoms arranged differently, lies 49 meV per atom below the crystal."]}, "run_times": {"this_property": ["r²SCAN single point with electric field gradients, 2 runs (9 atoms): 18 s (1,125 k-points) and 41 s (2,400 k-points) on 16 vCPUs (Intel Xeon).", "r²SCAN single point (9 atoms, 525 k-points): 28 s on 16 vCPUs (Intel Xeon).", "Together these used 23 vCPU-minutes."]}}